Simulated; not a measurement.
{"formula": "U3Ni4Si4", "space_group": "Immm", "property": "a calculation that gave no result", "of": {"calculation": "a slab", "settings": {"faces": 3, "most_electrons": 2100, "hybrid_electrons": 1200, "states": true, "thickness": 12, "hybrid": false}, "face": "(1 0 7)"}, "method": {"name": "a slab, for the crystal as relaxed in r²SCAN", "program": "dft"}, "notes": ["The remaining notes are on the crystal's structure and ground state.", "A partly filled 5f shell has several states in r²SCAN, and a calculation can end in one that is up to 0.1 eV per atom above the lowest, with another gap and another ranking of the magnetic orders. In our tests, r²SCAN's volumes for metals with moments on uranium ran from 4% too small to 7% too large.", "DFT can miss strong correlation in the 5f bands of uranium, so the real states at the Fermi level may be quite different.", "r²SCAN can give a metal moments that are too large, or that the real one lacks, and can choose the wrong order."], "caution": "Some of these results are doubtful; see the notes after them.", "structure": {"cell": {"a": 3.981, "b": 3.995, "c": 22.959}, "sites": [["U", "2a", 0, 0, 0], ["U", "4j", 0.5, 0, 0.3497], ["Ni", "4i", 0, 0, 0.2493], ["Ni", "4j", 0.5, 0, 0.0978], ["Si", "4i", 0, 0, 0.4485], ["Si", "4j", 0.5, 0, 0.1979]], "relaxed_in": "r²SCAN", "starting_structure": "a calculated one from the Materials Project"}, "ground_state": {"method": "r²SCAN", "program": "dft", "energy_above_hull_meV_per_atom": 36, "magnetic_order": "antiferromagnetic"}, "notes_on_the_results": {"notes": ["Those differ slightly, which adds to the error of any difference between the runs, and can by itself fail a check.", "The slab of (1 0 7) gave no values. A run needed more time or memory than it was given.", "The remaining notes are on the crystal's structure and ground state.", "The ground state's moments on uranium are the spins alone, without the orbital moments that spin–orbit coupling brings. The real moments on uranium, and their order, may be quite different, and in many such metals they vanish.", "In its magnetic order, a distortion shifts atoms by up to 0.06 Å, which is averaged out in the structure that is given."]}, "run_times": {"this_calculation": ["The learned potential PET-OMat, first guess at the structure, which DFT may not use (22 atoms): 10 s on 4 vCPUs (AMD EPYC).", "The learned potential PET-OMat, screening and relaxations of candidate slabs, 4 runs: from 40 s (at most 96 atoms, 1 face) to 4.3 min (at most 96 atoms, 10 faces) on 16 vCPUs, summing to 10 min.", "r²SCAN relaxation in a fixed cell, with its SCF unconverged, 2 runs (66 atoms, 20 k-points, spin-polarised, cell with vacuum): 1.8 to 4.4 h each on 16 vCPUs (Intel Xeon).", "r²SCAN relaxation in a fixed cell, out of memory (66 atoms, 20 k-points, spin-polarised, cell with vacuum): 3 s on 32 vCPUs (Intel Xeon).", "r²SCAN relaxation in a fixed cell, 3 runs (spin-polarised, cell with vacuum): from 15 min (44 atoms, 25 k-points, 6 steps) to 26 min (66 atoms, 20 k-points, 6 steps) on 16 vCPUs, summing to 59 min.", "r²SCAN single point, with its SCF unconverged (44 atoms, 49 k-points, spin-polarised, cell with vacuum): 60 min on 16 vCPUs (Intel Xeon).", "r²SCAN single point (44 atoms, 49 k-points, spin-polarised, cell with vacuum): 2.8 h on 32 vCPUs (Intel Xeon).", "r²SCAN single point, 4 runs (spin-polarised): from 3.4 min (44 atoms, 294 k-points) to 42 min (66 atoms, 35 k-points, cell with vacuum) on 16 vCPUs, summing to 68 min.", "Together these used 240 vCPU-hours."]}}